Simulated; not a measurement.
{"formula": "Rb2FeF4", "space_group": "I4/mmm", "property": "altermagnetism and spin splitting", "method": {"name": "r²SCAN+U (U = 2.5 eV on Fe)", "program": "dft", "known_error": "Its classing of a given order agreed with a second analysis for all 137 antiferromagnets in our tests, so it is as sure as the calculated order and structure."}, "notes": ["In the calculated order, spins are opposed in all of the Fe–Fe pairs at 4.24 Å and in none at 6.00 Å. The real crystal's pattern can be another.", "The remaining notes are on the crystal's structure and ground state.", "In our tests on five chlorides and bromides, the gap in r²SCAN with a U was up to 1.5 eV too narrow. We have tested no fluoride, whose gap may be several eV too narrow.", "r²SCAN+U can choose the wrong magnetic order, or give one to a crystal that really has none."], "values": {"is_altermagnet": false, "largest_spin_moment_within_a_sphere_μB": 3.44}, "structure": {"cell": {"a": 4.243, "c": 13.52}, "sites": [["Rb", "4e", 0, 0, 0.3567], ["Fe", "2a", 0, 0, 0], ["F", "4c", 0, 0.5, 0], ["F", "4e", 0, 0, 0.1488]], "relaxed_in": "r²SCAN+U (U = 2.5 eV on Fe)", "starting_structure": "a calculated one from the Materials Project"}, "ground_state": {"method": "r²SCAN+U", "program": "dft", "energy_above_hull_meV_per_atom": 0, "magnetic_order": "antiferromagnetic"}, "notes_on_the_results": {"notes": ["It isn't an altermagnet, since a translation takes one spin's atoms to the other's, which makes the two spins' bands the same at every k-point. None of the orders that were searched is one."]}}